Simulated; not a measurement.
{"material": "amorphous Zr₀.₈Si₀.₂O₂ on InP", "family": "amorphous insulators on silicon, germanium and other cubic channels", "design": {"channel": "InP", "host": "Zr", "guest": "Si", "share": 0.2, "nitrogen": 0}, "what": "one periodic stack of amorphous Zr₀.₈Si₀.₂O₂ and InP(001), with two interfaces", "formula": "In48Zr36O102P40Si9", "method": "A stack is periodic, with two abrupt interfaces on InP(001), and has no native oxide, interlayer, hydrogen or fixed charge. Both of the channel's faces end in In. The insulator has just enough extra anions to take the electrons of the faces' cut bonds. The insulator was melted and quenched between the faces by the learned potential PET-MAD, with every mass set to 25 u, under restraints that keep the channel whole, its back bonds free of anions, the anions apart and the film unpolarised. Then r²SCAN relaxed it for up to about eight steps at one k-point, with the channel's inner planes held, and lined up the two sides by the potentials at their atoms. The insulator's edges are medians over 6 cells of the glass alone, which PET-MAD quenched and r²SCAN relaxed. They are from PBE0 with 1/ε∞ of exact exchange, in one snapshot of PET-MAD's zero-point and 300 K vibrations. The channel's edges are HSE06's at r²SCAN's lattice, with the valence edge raised as spin–orbit coupling raises r²SCAN's. The code is our DFT code, but for the channel's lattice and spin–orbit shift and the glass's ε∞, which are VASP's.", "check_against_measurements": {"summary": "This method failed its check, against internal photoemission from one group on 12 channels and photoemission from seven groups on silicon. Between channels, a change in the insulator's conduction edge over the channel's valence edge was 0.68 eV off (root mean square), where 0.5 was allowed and predicting no change gives 0.70. A change of insulator was 0.69 eV off for electrons, against 0.64, and 0.87 for holes, against 0.92. Without silica, both were about twice as far off as predicting no change. Against internal photoemission, the conduction edges of insulators other than silica lay 0.5 eV too low on silicon, on average, and 0.5 eV too high on germanium. Barriers for holes were 0.7 eV too high on average, and Al₂O₃'s and HfO₂'s on silicon 0.9 to 2.3 eV too high. Nine of the alloy channels weren't compared, SiGe among them. The channel's gap, which the barrier for electrons subtracts, is unchecked, as are the density, the permittivity and the bonds.", "properties": {}}, "caveats": ["The potential feels no long-range field, and it sets where the ions near the interface end up, and so the interface's dipole. Melting eight pairs again in r²SCAN moved their mean barriers by up to 0.7 eV, and the standard errors leave that out.", "A stack has a gap if r²SCAN gives it over 0.3 eV at its one k-point. The others are averaged in, and the mean is unsound if they are the majority.", "By our own rule, a cell is partly crystallised if its cations' strongest Bragg peak is over half a perfect crystal's. Glassy ones have 0.15 to 0.4 of it, and some lie between.", "The hybrid's gaps of these glasses can miss those of real films by about 2 eV either way. Silica's is 9.9 eV against a measured 8.9 (Afanas'ev and Stesmans, 2000)."], "this_stack": {"electron_barrier_ev": 2.277, "hole_barrier_ev": 2.496, "r2scan_gap_at_one_k_point_ev": 1.827}, "mean_of_all_stacks": {"electron_barrier_ev": 2.471, "hole_barrier_ev": 2.301, "percent_with_a_gap": 100.0}, "partly_crystallised": false, "strongest_bragg_peak_of_the_cations": 0.265, "mean_atom_of_the_channel_faces": {"bonds_to_insulator_anions": 2.25, "bonds_to_insulator_cations": 0.062, "bonds_along_the_face": 0.0, "share_with_under_four_bonds": 0.0}, "largest_force_left_ev_angstrom": 0.07, "quench_ps": 13.8, "structure_from_learned_potential": {"lattice_angstrom": [[11.81, 0.0, 0.0], [0.0, 11.81, 0.0], [0.0, 0.0, 32.084]], "sites_fractional": [["In", 0.0113, 0.0207, 0.4664], ["In", 0.2583, 0.2604, 0.4654], ["In", 0.9589, 0.4649, 0.4574], ["In", 0.2997, 0.7803, 0.4642], ["In", 0.5153, 0.0267, 0.4633], ["In", 0.7349, 0.2505, 0.4547], ["In", 0.5039, 0.4951, 0.4515], ["In", 0.7247, 0.7183, 0.4557], ["P", 0.1227, 0.3719, 0.4173], ["P", 0.371, 0.1279, 0.4169], ["P", 0.1347, 0.8792, 0.4223], ["P", 0.3785, 0.6334, 0.4134], ["P", 0.623, 0.3736, 0.4055], ["P", 0.8798, 0.127, 0.4161], ["P", 0.6257, 0.8773, 0.417], ["P", 0.8772, 0.6226, 0.4121], ["In", 0.0017, 0.2488, 0.3686], ["In", 0.2491, 0.0004, 0.3703], ["In", 0.0078, 0.7557, 0.3708], ["In", 0.2471, 0.5013, 0.37], ["In", 0.4932, 0.2442, 0.3671], ["In", 0.7538, 0.9999, 0.3702], ["In", 0.5049, 0.7558, 0.3677], ["In", 0.7524, 0.5022, 0.3656], ["P", 0.125, 0.125, 0.3221], ["P", 0.375, 0.375, 0.3221], ["P", 0.125, 0.625, 0.3221], ["P", 0.375, 0.875, 0.3221], ["P", 0.625, 0.125, 0.3221], ["P", 0.875, 0.375, 0.3221], ["P", 0.625, 0.625, 0.3221], ["P", 0.875, 0.875, 0.3221], ["In", 0.0, 0.0, 0.2761], ["In", 0.25, 0.25, 0.2761], ["In", 0.0, 0.5, 0.2761], ["In", 0.25, 0.75, 0.2761], ["In", 0.5, 0.0, 0.2761], ["In", 0.75, 0.25, 0.2761], ["In", 0.5, 0.5, 0.2761], ["In", 0.75, 0.75, 0.2761], ["P", 0.125, 0.375, 0.2301], ["P", 0.375, 0.125, 0.2301], ["P", 0.125, 0.875, 0.2301], ["P", 0.375, 0.625, 0.2301], ["P", 0.625, 0.375, 0.2301], ["P", 0.875, 0.125, 0.2301], ["P", 0.625, 0.875, 0.2301], ["P", 0.875, 0.625, 0.2301], ["In", 0.0, 0.25, 0.184], ["In", 0.25, 0.0, 0.184], ["In", 0.0, 0.75, 0.184], ["In", 0.25, 0.5, 0.184], ["In", 0.5, 0.25, 0.184], ["In", 0.75, 0.0, 0.184], ["In", 0.5, 0.75, 0.184], ["In", 0.75, 0.5, 0.184], ["P", 0.125, 0.125, 0.138], ["P", 0.375, 0.375, 0.138], ["P", 0.125, 0.625, 0.138], ["P", 0.375, 0.875, 0.138], ["P", 0.625, 0.125, 0.138], ["P", 0.875, 0.375, 0.138], ["P", 0.625, 0.625, 0.138], ["P", 0.875, 0.875, 0.138], ["In", 0.0045, 0.0006, 0.0896], ["In", 0.2523, 0.25, 0.0895], ["In", 0.0043, 0.5009, 0.0915], ["In", 0.2506, 0.7517, 0.0894], ["In", 0.4999, 0.9996, 0.0903], ["In", 0.7517, 0.2488, 0.0922], ["In", 0.501, 0.4948, 0.0917], ["In", 0.7501, 0.752, 0.0931], ["P", 0.1357, 0.3846, 0.0445], ["P", 0.3834, 0.1296, 0.0404], ["P", 0.1311, 0.8832, 0.0394], ["P", 0.3795, 0.6199, 0.046], ["P", 0.6282, 0.3706, 0.0443], ["P", 0.8864, 0.1393, 0.0444], ["P", 0.6301, 0.8749, 0.0455], ["P", 0.8839, 0.6386, 0.0489], ["In", 0.9956, 0.2827, 0.9976], ["In", 0.2881, 0.9821, 0.9936], ["In", 0.9939, 0.7637, 0.9955], ["In", 0.2353, 0.5315, 0.996], ["In", 0.5205, 0.2417, 0.9931], ["In", 0.7607, 0.0055, 0.0049], ["In", 0.5248, 0.725, 0.0018], ["In", 0.7662, 0.501, 0.008], ["O", 0.3022, 0.9028, 0.6888], ["O", 0.3077, 0.537, 0.9388], ["O", 0.4101, 0.4482, 0.6503], ["Zr", 0.8246, 0.3844, 0.6917], ["O", 0.4797, 0.2903, 0.6958], ["Si", 0.3113, 0.533, 0.6691], ["O", 0.068, 0.936, 0.6249], ["Zr", 0.2514, 0.9467, 0.6256], ["O", 0.09, 0.2885, 0.8177], ["O", 0.0795, 0.6014, 0.9773], ["Zr", 0.4686, 0.2133, 0.7682], ["O", 0.3937, 0.3895, 0.4827], ["Zr", 0.9368, 0.0376, 0.8286], ["O", 0.4415, 0.7146, 0.5549], ["O", 0.9705, 0.3931, 0.8932], ["O", 0.2726, 0.2792, 0.6598], ["O", 0.2142, 0.5322, 0.8186], ["Si", 0.9082, 0.8025, 0.5259], ["O", 0.3169, 0.7072, 0.8713], ["O", 0.2077, 0.0854, 0.7224], ["O", 0.627, 0.5658, 0.7527], ["O", 0.1876, 0.3914, 0.8818], ["O", 0.6632, 0.6155, 0.9764], ["O", 0.3407, 0.9971, 0.9299], ["Zr", 0.3858, 0.058, 0.8715], ["Zr", 0.439, 0.7806, 0.8274], ["Si", 0.6722, 0.1263, 0.9195], ["Zr", 0.8481, 0.8784, 0.9094], ["Zr", 0.7893, 0.4046, 0.8755], ["Si", 0.9869, 0.0494, 0.6212], ["O", 0.9094, 0.9236, 0.5046], ["O", 0.8195, 0.9067, 0.8348], ["Zr", 0.7411, 0.7311, 0.6044], ["Zr", 0.714, 0.4906, 0.5312], ["O", 0.1292, 0.8097, 0.8276], ["O", 0.1167, 0.6106, 0.5745], ["O", 0.1126, 0.1453, 0.4942], ["Zr", 0.1643, 0.6685, 0.7881], ["Si", 0.1884, 0.9169, 0.8004], ["O", 0.9972, 0.913, 0.8821], ["O", 0.7974, 0.3632, 0.7554], ["O", 0.1977, 0.8138, 0.9351], ["O", 0.0084, 0.5854, 0.7892], ["O", 0.3099, 0.9479, 0.822], ["O", 0.5038, 0.3923, 0.7689], ["O", 0.7361, 0.5821, 0.828], ["O", 0.5864, 0.8198, 0.7921], ["O", 0.4384, 0.44, 0.8536], ["O", 0.2124, 0.7996, 0.594], ["O", 0.032, 0.7444, 0.5157], ["Zr", 0.1086, 0.2937, 0.6628], ["Zr", 0.5325, 0.4628, 0.7138], ["O", 0.9559, 0.7312, 0.9286], ["Si", 0.4032, 0.308, 0.6543], ["Zr", 0.661, 0.7682, 0.7233], ["Zr", 0.4986, 0.8742, 0.5523], ["O", 0.0873, 0.2201, 0.9498], ["O", 0.6907, 0.5934, 0.5802], ["O", 0.3493, 0.7033, 0.7817], ["O", 0.1016, 0.3235, 0.59], ["Si", 0.7739, 0.223, 0.7587], ["O", 0.0479, 0.1436, 0.6502], ["Zr", 0.6428, 0.6254, 0.9132], ["Zr", 0.4766, 0.0876, 0.6084], ["O", 0.314, 0.6536, 0.6451], ["Zr", 0.154, 0.2056, 0.7653], ["O", 0.9677, 0.1457, 0.8701], ["O", 0.4139, 0.9167, 0.6046], ["O", 0.2051, 0.8441, 0.758], ["O", 0.6162, 0.0821, 0.6409], ["O", 0.3781, 0.5599, 0.7128], ["Zr", 0.1091, 0.2326, 0.8901], ["Zr", 0.3319, 0.7481, 0.7195], ["O", 0.2881, 0.2503, 0.5303], ["O", 0.8122, 0.3951, 0.4829], ["O", 0.495, 0.7666, 0.713], ["O", 0.5858, 0.3902, 0.5375], ["O", 0.5059, 0.7124, 0.935], ["O", 0.6536, 0.1272, 0.9708], ["Zr", 0.0974, 0.7706, 0.8913], ["O", 0.0528, 0.5158, 0.5091], ["Zr", 0.1397, 0.1779, 0.5564], ["Si", 0.3269, 0.0373, 0.7058], ["O", 0.5468, 0.6591, 0.8487], ["O", 0.7102, 0.9281, 0.7145], ["Zr", 0.5349, 0.3023, 0.8804], ["O", 0.4259, 0.884, 0.4915], ["Zr", 0.05, 0.7594, 0.6128], ["O", 0.9664, 0.6047, 0.6287], ["O", 0.8073, 0.7185, 0.5124], ["O", 0.5496, 0.117, 0.8965], ["Zr", 0.0622, 0.4474, 0.8365], ["Zr", 0.9761, 0.5393, 0.931], ["Zr", 0.5742, 0.5005, 0.8152], ["O", 0.6341, 0.5832, 0.4827], ["O", 0.4458, 0.2633, 0.6079], ["O", 0.0595, 0.7486, 0.6732], ["O", 0.7592, 0.0248, 0.9113], ["O", 0.6749, 0.4317, 0.6779], ["O", 0.8627, 0.0191, 0.6396], ["O", 0.6436, 0.1885, 0.7612], ["O", 0.8047, 0.204, 0.7063], ["O", 0.8884, 0.4316, 0.8236], ["O", 0.659, 0.3608, 0.8314], ["Zr", 0.84, 0.5431, 0.778], ["Zr", 0.0, 0.4643, 0.5902], ["O", 0.793, 0.7197, 0.7679], ["O", 0.2428, 0.0719, 0.5852], ["Zr", 0.2998, 0.5209, 0.8789], ["O", 0.862, 0.4454, 0.5627], ["O", 0.3907, 0.8406, 0.9867], ["O", 0.0972, 0.0233, 0.799], ["O", 0.5088, 0.0486, 0.5503], ["Zr", 0.0419, 0.5883, 0.6884], ["O", 0.3585, 0.0783, 0.6578], ["O", 0.3034, 0.2612, 0.767], ["O", 0.7315, 0.7629, 0.8897], ["O", 0.3397, 0.4876, 0.5685], ["O", 0.624, 0.4638, 0.8963], ["O", 0.0724, 0.3011, 0.7233], ["O", 0.8588, 0.1458, 0.7864], ["O", 0.4573, 0.191, 0.8318], ["O", 0.4607, 0.8924, 0.8748], ["O", 0.713, 0.2526, 0.9023], ["O", 0.8992, 0.4212, 0.9749], ["Zr", 0.7199, 0.7676, 0.8234], ["O", 0.0807, 0.5965, 0.8813], ["O", 0.9013, 0.7951, 0.5786], ["O", 0.96, 0.3931, 0.6505], ["O", 0.6265, 0.1438, 0.4818], ["O", 0.6494, 0.8431, 0.5759], ["O", 0.2373, 0.6684, 0.5121], ["Zr", 0.4178, 0.3592, 0.5453], ["Si", 0.1082, 0.6329, 0.5234], ["Zr", 0.7401, 0.0563, 0.679], ["O", 0.8926, 0.5343, 0.7145], ["O", 0.1755, 0.6383, 0.7271], ["O", 0.8155, 0.5501, 0.91], ["O", 0.2422, 0.1411, 0.8742], ["O", 0.4737, 0.304, 0.9368], ["O", 0.7125, 0.7266, 0.6655], ["Zr", 0.3103, 0.6503, 0.5787], ["O", 0.8647, 0.8913, 0.9731], ["Zr", 0.3697, 0.8177, 0.9238], ["O", 0.9954, 0.0941, 0.5738], ["O", 0.1794, 0.4859, 0.6656], ["O", 0.4278, 0.0651, 0.7378]]}, "structure_after_r2scan": {"lattice_angstrom": [[11.81, 0.0, 0.0], [0.0, 11.81, 0.0], [0.0, 0.0, 32.084]], "sites_fractional": [["In", 0.0069, 0.0175, 0.4655], ["In", 0.2537, 0.2557, 0.4655], ["In", 0.9517, 0.4639, 0.4574], ["In", 0.2956, 0.7738, 0.4651], ["In", 0.5106, 0.0246, 0.4707], ["In", 0.7323, 0.2455, 0.4554], ["In", 0.4988, 0.4918, 0.4522], ["In", 0.7199, 0.7141, 0.4572], ["P", 0.1191, 0.3727, 0.4188], ["P", 0.3715, 0.1238, 0.4191], ["P", 0.1328, 0.8762, 0.4229], ["P", 0.3759, 0.6313, 0.4136], ["P", 0.6206, 0.371, 0.4067], ["P", 0.8777, 0.1257, 0.4158], ["P", 0.6219, 0.8774, 0.4199], ["P", 0.8731, 0.6227, 0.4127], ["In", 0.0008, 0.2485, 0.3687], ["In", 0.2489, 0.9991, 0.3709], ["In", 0.006, 0.7541, 0.3708], ["In", 0.2455, 0.4998, 0.3701], ["In", 0.4911, 0.2415, 0.3677], ["In", 0.75, 0.9964, 0.3708], ["In", 0.5047, 0.7558, 0.3686], ["In", 0.7496, 0.4998, 0.3659], ["P", 0.125, 0.125, 0.3221], ["P", 0.375, 0.375, 0.3221], ["P", 0.125, 0.625, 0.3221], ["P", 0.375, 0.875, 0.3221], ["P", 0.625, 0.125, 0.3221], ["P", 0.875, 0.375, 0.3221], ["P", 0.625, 0.625, 0.3221], ["P", 0.875, 0.875, 0.3221], ["In", 0.0, 0.0, 0.2761], ["In", 0.25, 0.25, 0.2761], ["In", 0.0, 0.5, 0.2761], ["In", 0.25, 0.75, 0.2761], ["In", 0.5, 0.0, 0.2761], ["In", 0.75, 0.25, 0.2761], ["In", 0.5, 0.5, 0.2761], ["In", 0.75, 0.75, 0.2761], ["P", 0.125, 0.375, 0.2301], ["P", 0.375, 0.125, 0.2301], ["P", 0.125, 0.875, 0.2301], ["P", 0.375, 0.625, 0.2301], ["P", 0.625, 0.375, 0.2301], ["P", 0.875, 0.125, 0.2301], ["P", 0.625, 0.875, 0.2301], ["P", 0.875, 0.625, 0.2301], ["In", 0.0, 0.25, 0.184], ["In", 0.25, 0.0, 0.184], ["In", 0.0, 0.75, 0.184], ["In", 0.25, 0.5, 0.184], ["In", 0.5, 0.25, 0.184], ["In", 0.75, 0.0, 0.184], ["In", 0.5, 0.75, 0.184], ["In", 0.75, 0.5, 0.184], ["P", 0.125, 0.125, 0.138], ["P", 0.375, 0.375, 0.138], ["P", 0.125, 0.625, 0.138], ["P", 0.375, 0.875, 0.138], ["P", 0.625, 0.125, 0.138], ["P", 0.875, 0.375, 0.138], ["P", 0.625, 0.625, 0.138], ["P", 0.875, 0.875, 0.138], ["In", 0.0033, 0.9995, 0.0896], ["In", 0.2516, 0.2493, 0.0901], ["In", 0.0034, 0.5004, 0.0913], ["In", 0.249, 0.7524, 0.0893], ["In", 0.4992, 0.9998, 0.0902], ["In", 0.7509, 0.2481, 0.092], ["In", 0.4999, 0.4955, 0.092], ["In", 0.7486, 0.753, 0.0928], ["P", 0.1311, 0.3786, 0.0443], ["P", 0.3782, 0.1267, 0.0408], ["P", 0.1263, 0.8801, 0.0391], ["P", 0.373, 0.6161, 0.0463], ["P", 0.6236, 0.3683, 0.0446], ["P", 0.8804, 0.1332, 0.044], ["P", 0.6257, 0.8729, 0.0447], ["P", 0.8806, 0.6365, 0.0489], ["In", 0.9906, 0.2741, 0.9981], ["In", 0.2814, 0.98, 0.9938], ["In", 0.9893, 0.7588, 0.9948], ["In", 0.2266, 0.5269, 0.9968], ["In", 0.513, 0.2403, 0.9941], ["In", 0.7553, 0.0012, 0.0026], ["In", 0.5163, 0.7231, 0.0025], ["In", 0.7609, 0.4989, 0.0088], ["O", 0.2917, 0.8954, 0.6882], ["O", 0.2939, 0.5286, 0.9387], ["O", 0.4021, 0.4401, 0.6507], ["Zr", 0.8126, 0.3789, 0.6911], ["O", 0.4681, 0.2815, 0.696], ["Si", 0.3007, 0.5244, 0.6676], ["O", 0.0605, 0.9312, 0.6265], ["Zr", 0.2431, 0.9374, 0.6254], ["O", 0.0741, 0.2774, 0.8171], ["O", 0.0701, 0.5952, 0.9777], ["Zr", 0.4548, 0.2049, 0.7693], ["O", 0.3839, 0.3896, 0.4839], ["Zr", 0.9209, 0.0245, 0.8267], ["O", 0.4327, 0.7004, 0.553], ["O", 0.9561, 0.3838, 0.8936], ["O", 0.2627, 0.2714, 0.6591], ["O", 0.1968, 0.5191, 0.818], ["Si", 0.8953, 0.8079, 0.5286], ["O", 0.3034, 0.697, 0.871], ["O", 0.1965, 0.0767, 0.7213], ["O", 0.6042, 0.5599, 0.7538], ["O", 0.1731, 0.3769, 0.8816], ["O", 0.6538, 0.6114, 0.9774], ["O", 0.3306, 0.9883, 0.9297], ["Zr", 0.3729, 0.0473, 0.8711], ["Zr", 0.4196, 0.7726, 0.8261], ["Si", 0.6587, 0.1189, 0.9205], ["Zr", 0.8368, 0.8683, 0.909], ["Zr", 0.7742, 0.397, 0.8759], ["Si", 0.9779, 0.0434, 0.621], ["O", 0.9009, 0.9216, 0.5026], ["O", 0.8003, 0.8986, 0.8357], ["Zr", 0.7425, 0.7111, 0.608], ["Zr", 0.7055, 0.4786, 0.5312], ["O", 0.1152, 0.7966, 0.826], ["O", 0.1124, 0.602, 0.5774], ["O", 0.1081, 0.1407, 0.4948], ["Zr", 0.1472, 0.6542, 0.7869], ["Si", 0.1728, 0.9032, 0.7983], ["O", 0.9834, 0.8996, 0.8801], ["O", 0.7874, 0.3537, 0.7543], ["O", 0.1847, 0.805, 0.9346], ["O", 0.9884, 0.5797, 0.7942], ["O", 0.2948, 0.9333, 0.8199], ["O", 0.4872, 0.3832, 0.7694], ["O", 0.7219, 0.5707, 0.8291], ["O", 0.5684, 0.8129, 0.7918], ["O", 0.4236, 0.4338, 0.8546], ["O", 0.2038, 0.7958, 0.592], ["O", 0.0242, 0.7483, 0.5276], ["Zr", 0.0993, 0.2915, 0.6611], ["Zr", 0.516, 0.4548, 0.7146], ["O", 0.9456, 0.7212, 0.9278], ["Si", 0.394, 0.2988, 0.6539], ["Zr", 0.6442, 0.7602, 0.724], ["Zr", 0.4971, 0.8562, 0.5538], ["O", 0.075, 0.2076, 0.9489], ["O", 0.6869, 0.5791, 0.5811], ["O", 0.3315, 0.6913, 0.7804], ["O", 0.0857, 0.3182, 0.5891], ["Si", 0.7608, 0.2136, 0.757], ["O", 0.0325, 0.1427, 0.6495], ["Zr", 0.6302, 0.6161, 0.9146], ["Zr", 0.4618, 0.0793, 0.6048], ["O", 0.308, 0.6481, 0.6457], ["Zr", 0.1387, 0.1952, 0.7642], ["O", 0.952, 0.1306, 0.8688], ["O", 0.4065, 0.9064, 0.604], ["O", 0.1871, 0.8299, 0.7557], ["O", 0.6007, 0.0732, 0.6377], ["O", 0.3578, 0.549, 0.7131], ["Zr", 0.0942, 0.2186, 0.889], ["Zr", 0.3153, 0.737, 0.7178], ["O", 0.2826, 0.2439, 0.5311], ["O", 0.8076, 0.3924, 0.4835], ["O", 0.4769, 0.7566, 0.7133], ["O", 0.5749, 0.3824, 0.5376], ["O", 0.4933, 0.7041, 0.9358], ["O", 0.6426, 0.1249, 0.9719], ["Zr", 0.0866, 0.7593, 0.8903], ["O", 0.0246, 0.52, 0.5145], ["Zr", 0.1332, 0.1716, 0.5564], ["Si", 0.317, 0.03, 0.7053], ["O", 0.5347, 0.6548, 0.8479], ["O", 0.6937, 0.9197, 0.7119], ["Zr", 0.5205, 0.2948, 0.881], ["O", 0.4217, 0.8729, 0.4931], ["Zr", 0.036, 0.7583, 0.6077], ["O", 0.9297, 0.6114, 0.6207], ["O", 0.8033, 0.7159, 0.5141], ["O", 0.5361, 0.1084, 0.8976], ["Zr", 0.0454, 0.4354, 0.8371], ["Zr", 0.9648, 0.5301, 0.9321], ["Zr", 0.5572, 0.4937, 0.8155], ["O", 0.6292, 0.5784, 0.4844], ["O", 0.4368, 0.256, 0.6075], ["O", 0.0597, 0.7311, 0.6665], ["O", 0.745, 0.0148, 0.9149], ["O", 0.6628, 0.4271, 0.6802], ["O", 0.8527, 0.0141, 0.6389], ["O", 0.6302, 0.1828, 0.7624], ["O", 0.7862, 0.1967, 0.7044], ["O", 0.8721, 0.4176, 0.8236], ["O", 0.6418, 0.3545, 0.8323], ["Zr", 0.8277, 0.5341, 0.7791], ["Zr", 0.9834, 0.4593, 0.5868], ["O", 0.7728, 0.7102, 0.7689], ["O", 0.2398, 0.0678, 0.5865], ["Zr", 0.2811, 0.5106, 0.8792], ["O", 0.8442, 0.417, 0.5655], ["O", 0.3799, 0.8355, 0.9868], ["O", 0.0822, 0.0099, 0.7973], ["O", 0.502, 0.0327, 0.5473], ["Zr", 0.0261, 0.575, 0.6832], ["O", 0.352, 0.0707, 0.6576], ["O", 0.2886, 0.2488, 0.7681], ["O", 0.719, 0.7527, 0.8906], ["O", 0.326, 0.4813, 0.5715], ["O", 0.6105, 0.4547, 0.898], ["O", 0.0634, 0.2945, 0.7216], ["O", 0.8472, 0.1347, 0.7834], ["O", 0.4431, 0.1822, 0.8326], ["O", 0.4452, 0.8823, 0.874], ["O", 0.7001, 0.2439, 0.9025], ["O", 0.8954, 0.4156, 0.9769], ["Zr", 0.6994, 0.7576, 0.8243], ["O", 0.0751, 0.5834, 0.8831], ["O", 0.8831, 0.8132, 0.5805], ["O", 0.9569, 0.4061, 0.6518], ["O", 0.625, 0.1436, 0.485], ["O", 0.6422, 0.8221, 0.5807], ["O", 0.2228, 0.6603, 0.5119], ["Zr", 0.4072, 0.3574, 0.5456], ["Si", 0.096, 0.631, 0.5269], ["Zr", 0.7247, 0.0472, 0.6761], ["O", 0.8825, 0.5271, 0.7156], ["O", 0.1454, 0.6188, 0.7267], ["O", 0.8026, 0.5399, 0.9122], ["O", 0.226, 0.1251, 0.8733], ["O", 0.4612, 0.2972, 0.9375], ["O", 0.7006, 0.7092, 0.6683], ["Zr", 0.3004, 0.6449, 0.5792], ["O", 0.8599, 0.8836, 0.9726], ["Zr", 0.3573, 0.8086, 0.9243], ["O", 0.9915, 0.0834, 0.5732], ["O", 0.1698, 0.479, 0.662], ["O", 0.4153, 0.0564, 0.7385]]}, "definitions": "The barrier for holes is the channel's valence edge less the insulator's, and that for electrons is the insulator's conduction edge less the channel's. By our own rule, the glass's valence edge passes over one filled level for every 20 anions, which in oxides usually puts it 0.2 to 0.7 eV under the highest, and with nitrogen can put it further. Its conduction edge passes over up to as many empty levels that are spread over fewer than ten atoms.", "run_times": ["r²SCAN and HSE06 on the channel's crystal in our DFT code (8 atoms): 28 s on 16 vCPUs (AMD EPYC).", "melt, quench and vibrations of the glass with PET-MAD, 6 runs (105 atoms): 1,976 to 2,163 s each on 4 vCPUs (AMD EPYC).", "r²SCAN relaxation of the glass in our DFT code, 6 runs (105 atoms): 172 to 545 s each on 16 vCPUs (AMD EPYC, Intel Xeon).", "levels of the glass in our DFT code, once with HSE06 and twice with dielectric-dependent PBE0, 6 runs (105 atoms): 219 to 463 s each on 16 vCPUs (AMD EPYC, Intel Xeon).", "melt and quench of the insulator on the channel with PET-MAD, 10 runs (235 atoms): 772 to 1,192 s each on 16 vCPUs (AMD EPYC, Intel Xeon).", "r²SCAN relaxation of the stack in our DFT code, 10 runs (235 atoms): 245 to 734 s each on 16 vCPUs (AMD EPYC, Intel Xeon)."]}